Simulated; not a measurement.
{"series": "Loss of C2H4 from Al(C2H4)Z3 as a neutral molecule, in the gas", "what_changes": "the ligand Z, which stays", "about": "These values are gathered from the members' own records, and the series may have further members that aren't given here. A pair of members is compared in the methods that have both. The methods disagree on it if two put it in opposite orders, each by more than any stated margin, and it's otherwise too close to tell if one is within that margin. Signs are counted likewise. A percentage is null where the mean size is within the margin. Agreement between methods doesn't show that they're right.", "quantities": [{"quantity": "the reaction's enthalpy at 298 K, in kJ/mol", "methods_and_checks": ["Single points, in Gaussian bases, on PBE0-D3(BJ) structures, with shared vibrational and spin–orbit terms. CCSD(T) is in a triple-zeta basis, with MP2's correction to quadruple zeta. A member may never have been made. The check that follows covers only the members that are marked as within it. On 25 measured binding enthalpies of neutral ligands (mostly CO on transition metals, and amines and ethers on group 13), ωB97M-V is off by a mean of 13 kJ/mol (12%), and misses the marks that were set beforehand."], "members": [{"member": "AlH3(C2H4) (Z = H)", "note": "It's within the check.", "ωB97M-V": 45.2, "PBE0-D3(BJ)": 52.1, "r²SCAN-D4": 53.0, "ωB97M(2)": 42.0, "CCSD(T)": 40.0}, {"member": "AlMe3(C2H4) (Z = Me)", "note": "It's within the check. In the lowest form found, C2H4 is only loosely held, over 1.3 times the sum of the covalent radii from the centre.", "ωB97M-V": 32.4, "PBE0-D3(BJ)": 34.6, "r²SCAN-D4": 34.7, "ωB97M(2)": 29.6, "CCSD(T)": 29.2}, {"member": "AlEt3(C2H4) (Z = Et)", "note": "It's within the check. In the lowest form found, C2H4 is only loosely held, over 1.3 times the sum of the covalent radii from the centre.", "ωB97M-V": 36.3, "PBE0-D3(BJ)": 38.3, "r²SCAN-D4": 38.1, "ωB97M(2)": 32.7, "CCSD(T)": 32.6}, {"member": "AlF3(C2H4) (Z = F)", "note": "It's within the check.", "ωB97M-V": 69.7, "PBE0-D3(BJ)": 71.0, "r²SCAN-D4": 73.6, "ωB97M(2)": 66.4, "CCSD(T)": 62.4}, {"member": "AlCl3(C2H4) (Z = Cl)", "note": "It's within the check.", "ωB97M-V": 56.0, "PBE0-D3(BJ)": 59.4, "r²SCAN-D4": 56.6, "ωB97M(2)": 53.1, "CCSD(T)": 49.1}, {"member": "AlBr3(C2H4) (Z = Br)", "note": "It's within the check.", "ωB97M-V": 51.7, "PBE0-D3(BJ)": 55.2, "r²SCAN-D4": 50.8, "ωB97M(2)": 48.6, "CCSD(T)": 46.5}], "agreement": {"margin": 4.0, "all methods": {"on_each_member's_sign": {"agree": 6, "disagree": 0}, "on_each_pair's_order": {"agree": 11, "disagree": 0, "too_close_to_tell": 4}}, "PBE0-D3(BJ) against ωB97M-V": {"on_each_member's_sign": {"agree": 6, "disagree": 0}, "on_each_pair's_order": {"agree": 13, "disagree": 0, "too_close_to_tell": 2}, "mean_difference": 3.22, "mean_absolute_difference_as_percent_of_the_mean_size": 6.6, "mean_absolute_difference_in_changes_between_members_as_percent_of_their_mean_size": 13.4}, "r²SCAN-D4 against ωB97M-V": {"on_each_member's_sign": {"agree": 6, "disagree": 0}, "on_each_pair's_order": {"agree": 12, "disagree": 0, "too_close_to_tell": 3}, "mean_difference": 2.58, "mean_absolute_difference_as_percent_of_the_mean_size": 5.9, "mean_absolute_difference_in_changes_between_members_as_percent_of_their_mean_size": 21.4}, "ωB97M(2) against ωB97M-V": {"on_each_member's_sign": {"agree": 6, "disagree": 0}, "on_each_pair's_order": {"agree": 14, "disagree": 0, "too_close_to_tell": 1}, "mean_difference": -3.15, "mean_absolute_difference_as_percent_of_the_mean_size": 6.5, "mean_absolute_difference_in_changes_between_members_as_percent_of_their_mean_size": 2.1}, "CCSD(T) against ωB97M-V": {"on_each_member's_sign": {"agree": 6, "disagree": 0}, "on_each_pair's_order": {"agree": 13, "disagree": 0, "too_close_to_tell": 2}, "mean_difference": -5.25, "mean_absolute_difference_as_percent_of_the_mean_size": 10.8, "mean_absolute_difference_in_changes_between_members_as_percent_of_their_mean_size": 11.9}}}]}